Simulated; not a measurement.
{"formula": "BaVF5", "space_group": "C2/c", "property": "lattice thermal conductivity", "of": {"temperature_K": 300}, "method": {"name": "harmonic phonons by finite displacements in r²SCAN+U", "program": "Our DFT code for the forces and phonopy 4.13 for the interpolation, with our own scripts for the force constants and sums", "known_error": "In our tests of r²SCAN, 11 of 136 crystals with a measured structure had an imaginary mode, and in 7 crystals whose lowest mode was at 20i to 73i cm⁻¹, VASP's lay within 9 cm⁻¹ of it."}, "notes": ["Wavevectors q are in the reciprocal axes of the conventional cell.", "The remaining notes are on the crystal's structure and ground state.", "In our tests on five chlorides and bromides, the gap in r²SCAN with a U was up to 1.5 eV too narrow. We have tested no fluoride, whose gap may be several eV too narrow.", "r²SCAN+U can choose the wrong magnetic order, or give one to a crystal that really has none."], "caution": "The crystal's structure or ground state is in some doubt; see the notes after the results.", "values": {"conductivity_W_per_m_K": null}, "structure": {"cell": {"a": 9.72, "b": 7.038, "c": 8.095, "beta": 114.36}, "sites": [["Ba", "4e", 0, 0.449, 0.25], ["V", "4a", 0, 0, 0], ["F", "4e", 0, 0.06, 0.25], ["F", "8f", 0.0132, 0.2714, 0.9709], ["F", "8f", 0.2124, 0.0193, 0.6071]], "relaxed_in": "r²SCAN+U (U = 1 eV on V)", "starting_structure": "a calculated one from the Alexandria database"}, "ground_state": {"method": "r²SCAN+U", "program": "our DFT code", "energy_above_hull_meV_per_atom": 62, "magnetic_order": "antiferromagnetic"}, "notes_on_the_results": {"notes": ["No conductivity was calculated, since the Boltzmann equation needs every phonon to be real.", "There are imaginary modes at 1 of the 6 wavevectors that were calculated. The lowest calculated mode is 15i cm⁻¹ at the zone-boundary point q = (1, 0, 0). It has 50% of its kinetic energy on Ba, 33% on F and 18% on V, and moves the atoms mostly along c. So the crystal would probably distort at 0 K, unless zero-point motion prevents it. Heat can make such a structure stable, which harmonic phonons can't show.", "The remaining notes are on the crystal's structure and ground state.", "The crystal lies 62 meV per atom above another structure of this formula, one built by analogy with a form of BaMnF₅, in space group P2_12_12_1."]}, "run_times": {"this_property": ["Our DFT code, r²SCAN+U single point, 108 runs (spin-polarised): from 26 s (14 atoms, 128 k-points) to 4.0 min (28 atoms, 64 k-points) on 16 vCPUs, summing to 2.2 h.", "Our DFT code, PBEsol+U single point, 4 runs (14 atoms, spin-polarised): from 9 s (30 k-points, light settings) to 23 s (45 k-points) on 4 vCPUs (AMD EPYC), summing to 55 s.", "Our DFT code, PBEsol+U single point (14 atoms, 192 k-points, spin-polarised): 18 s on 16 vCPUs (AMD EPYC).", "Our DFT code, PBEsol+U search for the lowest filling of the orbitals, 2 runs (14 atoms, spin-polarised, light settings): 7 s (15 k-points) and 40 s (12 k-points) on 4 vCPUs (AMD EPYC).", "Our DFT code, PBEsol+U relaxation (14 atoms, 45 k-points, spin-polarised, 5 steps): 16 s on 16 vCPUs (AMD EPYC).", "Our DFT code, PBEsol+U single point with band energies, 2 runs (14 atoms, 192 k-points, spin-polarised): 20 s (bands at 48 k-points) and 42 s (bands at 179 k-points) on 16 vCPUs.", "Our DFT code, PBEsol+U DFPT permittivity and Born charges with their ground state (14 atoms, 75 k-points, further k-points of its own for the field's response, spin-polarised): 3.1 min on 16 vCPUs (Intel Xeon).", "phonopy, phonon spectrum and thermal properties from given force constants (14 atoms): 5 s on 4 vCPUs (AMD EPYC).", "phonopy, phonon density of states from given force constants (14 atoms): 3 s on 4 vCPUs (AMD EPYC).", "Together these used 37 vCPU-hours."]}}